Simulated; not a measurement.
{"formula": "PO2", "space_group": "P2_1/m", "property": "Bader charges", "method": {"name": "r²SCAN+rVV10, with Bader's analysis of the density", "program": "our DFT code", "known_error": "In our tests on over 100 crystals, our DFT code's and VASP's mean charges of an element differed by 0.01 e in the median, and by about 0.3 e at most, in perchlorates, where our DFT code's match a calculation with all the electrons."}, "notes": ["Sites are numbered by element in the order of the structure's list, and are given only where an element's atoms differ by 0.05 e or more.", "A Bader charge is not an oxidation state: in a salt it's usually smaller, and in an alloy it also counts how the atoms share the space.", "Our own script averages the atoms' charges, and gives any maximum of the density on a bond between two like atoms of a non-metal or metalloid to those atoms.", "The remaining notes are on the crystal's structure and ground state.", "The gap in r²SCAN+rVV10 is typically 20 to 30% too narrow, by our tests."], "caution": "The crystal's structure or ground state is in some doubt; see the notes after the results.", "values": {"mean_charges_e": {"P": 3.09, "O": -1.54}, "charges_of_unlike_sites_e": {"P1": 3.88, "P2": 2.3, "O1": -1.59, "O2": -1.58, "O3": -1.5}, "mean_basin_volumes_Å3": {"P": 7.5, "O": 14.3}}, "structure": {"cell": {"a": 4.483, "b": 6.414, "c": 5.027, "beta": 90.81}, "sites": [["P", "2e", 0.2179, 0.25, 0.3878], ["P", "2e", 0.7259, 0.25, 0.7736], ["O", "2e", 0.3794, 0.25, 0.6707], ["O", "2e", 0.8803, 0.25, 0.4737], ["O", "4f", 0.2857, 0.0567, 0.232]], "relaxed_in": "r²SCAN+rVV10", "starting_structure": "a calculated one from the Alexandria database"}, "ground_state": {"method": "r²SCAN+rVV10", "program": "our DFT code", "energy_above_hull_meV_per_atom": 101, "magnetic_order": "none"}, "notes_on_the_results": {"notes": ["The remaining notes are on the crystal's structure and ground state.", "Another structure of this formula, one built by analogy in space group Pnma, lies 93 meV per atom below the crystal."]}, "run_times": {"this_property": ["Our DFT code, r²SCAN+rVV10 single point with Bader charges (12 atoms, 280 k-points): 12 s on 16 vCPUs (AMD EPYC)."]}}